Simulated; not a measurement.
{"series": "on several surfaces: SiMe₃(NMe₂) binds at X–H and loses Me as CH₄", "what_changes": "the surface", "about": "These values are gathered from the members' own records, and the series may have further members that aren't given here. A pair of members is compared in the methods that have both. The methods disagree on it if two put it in opposite orders, each by more than any stated margin, and it's otherwise too close to tell if one is within that margin. Signs are counted likewise. A percentage is null where the mean size is within the margin. Agreement between methods doesn't show that they're right.", "quantities": [{"quantity": "the barrier from the lowest earlier minimum on the surface to the saddle, in eV", "methods_and_checks": ["Plane-wave PAW DFT on slabs in the DFT code, with no zero-point terms. A learned potential proposed the structures, r²SCAN+rVV10 converged them, and any other method is a single point on those. This sort of step missed our check against measurements. Against 4 measured apparent activation energies, of silanes with silica's OH and of water with Al–CH₃, with zero-point terms added, r²SCAN+rVV10 was off by 0.27 eV on average (31% of their mean size), and too low in 2. On the same structures the error was 0.26 eV (30%) in HSE06-D3(BJ), 0.28 eV (33%) in rev-vdW-DF2, 0.48 eV (56%) in RPBE. Of 5 differences over 0.3 eV between those cases, r²SCAN+rVV10 had the right sign in 3, and was off by 0.45 eV (55%) on average. One reference was measured in supercritical CO₂, and one is our slope through two measured rates. No barrier of a metal precursor, or on a nitride, was checked. As a rough test of energies, one molecule's ligand exchanges in r²SCAN+rVV10 released this share of a whole cycle's measured heat, which includes the film's condensation: 72% for Al₂O₃. RPBE has no dispersion term, so can put a state that dispersion binds, as it does a large adsorbed molecule, far too high. The methods' agreement is therefore also counted without it. A value “on a cluster” is a hybrid's on the slab, corrected to the named method on a cluster that is cut from it, and so isn't independent of that hybrid's."], "members": [{"member": "amorphous SiO₂ with 4.1 OH per nm²", "note": "Its own record lists a doubt. It lies at whichever site of one amorphous patch its own search chose, so a difference from another member can be that of their sites.", "r²SCAN+rVV10": 1.6, "CCSD(T) on a cluster": 1.84, "HSE06-D3(BJ)": 1.67, "rev-vdW-DF2": 1.5, "RPBE": 1.49, "ωB97M-V": 1.75}, {"member": "α-cristobalite SiO₂(101) with 4.9 single silanols per nm²", "note": "Its own record lists a doubt.", "r²SCAN+rVV10": 2.04, "CCSD(T) on a cluster": 2.17, "HSE06-D3(BJ)": 2.13, "rev-vdW-DF2": 1.94, "RPBE": 1.99, "ωB97M-V": 2.06}, {"member": "β-Si₃N₄(0001) with 6.0 NH₂ and 6.0 NH per nm²", "r²SCAN+rVV10": 2.44, "CCSD(T) on a cluster": 2.52, "HSE06-D3(BJ)": 2.44, "rev-vdW-DF2": 2.47, "RPBE": 3.17, "ωB97M-V": 2.51}], "agreement": {"margin": 0.03, "all methods but CCSD(T) on a cluster and RPBE": {"on_each_member's_sign": {"agree": 3, "disagree": 0}, "on_each_pair's_order": {"agree": 3, "disagree": 0}}, "all methods": {"on_each_member's_sign": {"agree": 3, "disagree": 0}, "on_each_pair's_order": {"agree": 3, "disagree": 0}}, "HSE06-D3(BJ) against r²SCAN+rVV10": {"on_each_member's_sign": {"agree": 3, "disagree": 0}, "on_each_pair's_order": {"agree": 3, "disagree": 0}, "mean_difference": 0.0533, "mean_absolute_difference_as_percent_of_the_mean_size": 2.6, "mean_absolute_difference_in_changes_between_members_as_percent_of_their_mean_size": 10.7}, "rev-vdW-DF2 against r²SCAN+rVV10": {"on_each_member's_sign": {"agree": 3, "disagree": 0}, "on_each_pair's_order": {"agree": 3, "disagree": 0}, "mean_difference": -0.0567, "mean_absolute_difference_as_percent_of_the_mean_size": 3.8, "mean_absolute_difference_in_changes_between_members_as_percent_of_their_mean_size": 15.5}, "ωB97M-V against r²SCAN+rVV10": {"on_each_member's_sign": {"agree": 3, "disagree": 0}, "on_each_pair's_order": {"agree": 3, "disagree": 0}, "mean_difference": 0.08, "mean_absolute_difference_as_percent_of_the_mean_size": 3.9, "mean_absolute_difference_in_changes_between_members_as_percent_of_their_mean_size": 15.5}, "CCSD(T) on a cluster against r²SCAN+rVV10": {"on_each_member's_sign": {"agree": 3, "disagree": 0}, "on_each_pair's_order": {"agree": 3, "disagree": 0}, "mean_difference": 0.15, "mean_absolute_difference_as_percent_of_the_mean_size": 7.4, "mean_absolute_difference_in_changes_between_members_as_percent_of_their_mean_size": 19.0}, "RPBE against r²SCAN+rVV10": {"on_each_member's_sign": {"agree": 3, "disagree": 0}, "on_each_pair's_order": {"agree": 3, "disagree": 0}, "mean_difference": 0.19, "mean_absolute_difference_as_percent_of_the_mean_size": 14.6, "mean_absolute_difference_in_changes_between_members_as_percent_of_their_mean_size": 100.0}}}, {"quantity": "the largest rise on the whole way from the reactants to the products, any desorption included, in eV", "methods_and_checks": ["Plane-wave PAW DFT on slabs in the DFT code, with no zero-point terms. A learned potential proposed the structures, r²SCAN+rVV10 converged them, and any other method is a single point on those. This sort of step missed our check against measurements. Against 4 measured apparent activation energies, of silanes with silica's OH and of water with Al–CH₃, with zero-point terms added, r²SCAN+rVV10 was off by 0.27 eV on average (31% of their mean size), and too low in 2. On the same structures the error was 0.26 eV (30%) in HSE06-D3(BJ), 0.28 eV (33%) in rev-vdW-DF2, 0.48 eV (56%) in RPBE. Of 5 differences over 0.3 eV between those cases, r²SCAN+rVV10 had the right sign in 3, and was off by 0.45 eV (55%) on average. One reference was measured in supercritical CO₂, and one is our slope through two measured rates. No barrier of a metal precursor, or on a nitride, was checked. As a rough test of energies, one molecule's ligand exchanges in r²SCAN+rVV10 released this share of a whole cycle's measured heat, which includes the film's condensation: 72% for Al₂O₃. RPBE has no dispersion term, so can put a state that dispersion binds, as it does a large adsorbed molecule, far too high. The methods' agreement is therefore also counted without it. A value “on a cluster” is a hybrid's on the slab, corrected to the named method on a cluster that is cut from it, and so isn't independent of that hybrid's."], "members": [{"member": "amorphous SiO₂ with 4.1 OH per nm²", "note": "Its own record lists a doubt. It lies at whichever site of one amorphous patch its own search chose, so a difference from another member can be that of their sites.", "r²SCAN+rVV10": 1.6, "CCSD(T) on a cluster": 1.84, "HSE06-D3(BJ)": 1.67, "rev-vdW-DF2": 1.5, "RPBE": 1.63, "ωB97M-V": 1.75}, {"member": "α-cristobalite SiO₂(101) with 4.9 single silanols per nm²", "note": "Its own record lists a doubt.", "r²SCAN+rVV10": 2.04, "CCSD(T) on a cluster": 2.17, "HSE06-D3(BJ)": 2.13, "rev-vdW-DF2": 1.94, "RPBE": 1.99, "ωB97M-V": 2.06}, {"member": "β-Si₃N₄(0001) with 6.0 NH₂ and 6.0 NH per nm²", "r²SCAN+rVV10": 2.44, "CCSD(T) on a cluster": 2.52, "HSE06-D3(BJ)": 2.44, "rev-vdW-DF2": 2.47, "RPBE": 3.37, "ωB97M-V": 2.51}], "agreement": {"margin": 0.03, "all methods but CCSD(T) on a cluster and RPBE": {"on_each_member's_sign": {"agree": 3, "disagree": 0}, "on_each_pair's_order": {"agree": 3, "disagree": 0}}, "all methods": {"on_each_member's_sign": {"agree": 3, "disagree": 0}, "on_each_pair's_order": {"agree": 3, "disagree": 0}}, "HSE06-D3(BJ) against r²SCAN+rVV10": {"on_each_member's_sign": {"agree": 3, "disagree": 0}, "on_each_pair's_order": {"agree": 3, "disagree": 0}, "mean_difference": 0.0533, "mean_absolute_difference_as_percent_of_the_mean_size": 2.6, "mean_absolute_difference_in_changes_between_members_as_percent_of_their_mean_size": 10.7}, "rev-vdW-DF2 against r²SCAN+rVV10": {"on_each_member's_sign": {"agree": 3, "disagree": 0}, "on_each_pair's_order": {"agree": 3, "disagree": 0}, "mean_difference": -0.0567, "mean_absolute_difference_as_percent_of_the_mean_size": 3.8, "mean_absolute_difference_in_changes_between_members_as_percent_of_their_mean_size": 15.5}, "ωB97M-V against r²SCAN+rVV10": {"on_each_member's_sign": {"agree": 3, "disagree": 0}, "on_each_pair's_order": {"agree": 3, "disagree": 0}, "mean_difference": 0.08, "mean_absolute_difference_as_percent_of_the_mean_size": 3.9, "mean_absolute_difference_in_changes_between_members_as_percent_of_their_mean_size": 15.5}, "CCSD(T) on a cluster against r²SCAN+rVV10": {"on_each_member's_sign": {"agree": 3, "disagree": 0}, "on_each_pair's_order": {"agree": 3, "disagree": 0}, "mean_difference": 0.15, "mean_absolute_difference_as_percent_of_the_mean_size": 7.4, "mean_absolute_difference_in_changes_between_members_as_percent_of_their_mean_size": 19.0}, "RPBE against r²SCAN+rVV10": {"on_each_member's_sign": {"agree": 3, "disagree": 0}, "on_each_pair's_order": {"agree": 3, "disagree": 0}, "mean_difference": 0.303, "mean_absolute_difference_as_percent_of_the_mean_size": 16.6, "mean_absolute_difference_in_changes_between_members_as_percent_of_their_mean_size": 116.7}}}, {"quantity": "the saddle's energy from the gas, in eV", "methods_and_checks": ["Plane-wave PAW DFT on slabs in the DFT code, with no zero-point terms. A learned potential proposed the structures, r²SCAN+rVV10 converged them, and any other method is a single point on those. This sort of step missed our check against measurements. Against 4 measured apparent activation energies, of silanes with silica's OH and of water with Al–CH₃, with zero-point terms added, r²SCAN+rVV10 was off by 0.27 eV on average (31% of their mean size), and too low in 2. On the same structures the error was 0.26 eV (30%) in HSE06-D3(BJ), 0.28 eV (33%) in rev-vdW-DF2, 0.48 eV (56%) in RPBE. Of 5 differences over 0.3 eV between those cases, r²SCAN+rVV10 had the right sign in 3, and was off by 0.45 eV (55%) on average. One reference was measured in supercritical CO₂, and one is our slope through two measured rates. No barrier of a metal precursor, or on a nitride, was checked. As a rough test of energies, one molecule's ligand exchanges in r²SCAN+rVV10 released this share of a whole cycle's measured heat, which includes the film's condensation: 72% for Al₂O₃. RPBE has no dispersion term, so can put a state that dispersion binds, as it does a large adsorbed molecule, far too high. The methods' agreement is therefore also counted without it. A value “on a cluster” is a hybrid's on the slab, corrected to the named method on a cluster that is cut from it, and so isn't independent of that hybrid's."], "members": [{"member": "amorphous SiO₂ with 4.1 OH per nm²", "note": "Its own record lists a doubt. It lies at whichever site of one amorphous patch its own search chose, so a difference from another member can be that of their sites.", "r²SCAN+rVV10": 0.51, "CCSD(T) on a cluster": 0.76, "HSE06-D3(BJ)": 0.56, "rev-vdW-DF2": 0.49, "RPBE": 1.63, "ωB97M-V": 0.67}, {"member": "α-cristobalite SiO₂(101) with 4.9 single silanols per nm²", "note": "Its own record lists a doubt.", "r²SCAN+rVV10": 1.06, "CCSD(T) on a cluster": 1.23, "HSE06-D3(BJ)": 1.13, "rev-vdW-DF2": 1.02, "RPBE": 2.0, "ωB97M-V": 1.13}, {"member": "β-Si₃N₄(0001) with 6.0 NH₂ and 6.0 NH per nm²", "r²SCAN+rVV10": 1.89, "CCSD(T) on a cluster": 1.95, "HSE06-D3(BJ)": 1.82, "rev-vdW-DF2": 1.97, "RPBE": 3.37, "ωB97M-V": 1.94}], "agreement": {"margin": 0.03, "all methods but CCSD(T) on a cluster and RPBE": {"on_each_member's_sign": {"agree": 3, "disagree": 0}, "on_each_pair's_order": {"agree": 3, "disagree": 0}}, "all methods": {"on_each_member's_sign": {"agree": 3, "disagree": 0}, "on_each_pair's_order": {"agree": 3, "disagree": 0}}, "HSE06-D3(BJ) against r²SCAN+rVV10": {"on_each_member's_sign": {"agree": 3, "disagree": 0}, "on_each_pair's_order": {"agree": 3, "disagree": 0}, "mean_difference": 0.0167, "mean_absolute_difference_as_percent_of_the_mean_size": 5.5, "mean_absolute_difference_in_changes_between_members_as_percent_of_their_mean_size": 10.1}, "rev-vdW-DF2 against r²SCAN+rVV10": {"on_each_member's_sign": {"agree": 3, "disagree": 0}, "on_each_pair's_order": {"agree": 3, "disagree": 0}, "mean_difference": 0.00667, "mean_absolute_difference_as_percent_of_the_mean_size": 4.0, "mean_absolute_difference_in_changes_between_members_as_percent_of_their_mean_size": 8.7}, "ωB97M-V against r²SCAN+rVV10": {"on_each_member's_sign": {"agree": 3, "disagree": 0}, "on_each_pair's_order": {"agree": 3, "disagree": 0}, "mean_difference": 0.0933, "mean_absolute_difference_as_percent_of_the_mean_size": 8.1, "mean_absolute_difference_in_changes_between_members_as_percent_of_their_mean_size": 8.0}, "CCSD(T) on a cluster against r²SCAN+rVV10": {"on_each_member's_sign": {"agree": 3, "disagree": 0}, "on_each_pair's_order": {"agree": 3, "disagree": 0}, "mean_difference": 0.16, "mean_absolute_difference_as_percent_of_the_mean_size": 13.9, "mean_absolute_difference_in_changes_between_members_as_percent_of_their_mean_size": 13.8}, "RPBE against r²SCAN+rVV10": {"on_each_member's_sign": {"agree": 3, "disagree": 0}, "on_each_pair's_order": {"agree": 3, "disagree": 0}, "mean_difference": 1.18, "mean_absolute_difference_as_percent_of_the_mean_size": 102.3, "mean_absolute_difference_in_changes_between_members_as_percent_of_their_mean_size": 39.1}}}, {"quantity": "the adsorption energy, in eV", "methods_and_checks": ["Plane-wave PAW DFT on slabs in the DFT code, with no zero-point terms. A learned potential proposed the structures, r²SCAN+rVV10 converged them, and any other method is a single point on those. This sort of step missed our check against measurements. Against 4 measured apparent activation energies, of silanes with silica's OH and of water with Al–CH₃, with zero-point terms added, r²SCAN+rVV10 was off by 0.27 eV on average (31% of their mean size), and too low in 2. On the same structures the error was 0.26 eV (30%) in HSE06-D3(BJ), 0.28 eV (33%) in rev-vdW-DF2, 0.48 eV (56%) in RPBE. Of 5 differences over 0.3 eV between those cases, r²SCAN+rVV10 had the right sign in 3, and was off by 0.45 eV (55%) on average. One reference was measured in supercritical CO₂, and one is our slope through two measured rates. No barrier of a metal precursor, or on a nitride, was checked. As a rough test of energies, one molecule's ligand exchanges in r²SCAN+rVV10 released this share of a whole cycle's measured heat, which includes the film's condensation: 72% for Al₂O₃. RPBE has no dispersion term, so can put a state that dispersion binds, as it does a large adsorbed molecule, far too high. The methods' agreement is therefore also counted without it. A value “on a cluster” is a hybrid's on the slab, corrected to the named method on a cluster that is cut from it, and so isn't independent of that hybrid's."], "members": [{"member": "amorphous SiO₂ with 4.1 OH per nm²", "note": "Its own record lists a doubt. It lies at whichever site of one amorphous patch its own search chose, so a difference from another member can be that of their sites.", "r²SCAN+rVV10": -1.09, "CCSD(T) on a cluster": -1.08, "HSE06-D3(BJ)": -1.11, "rev-vdW-DF2": -1.01, "RPBE": 0.14, "ωB97M-V": -1.08}, {"member": "α-cristobalite SiO₂(101) with 4.9 single silanols per nm²", "note": "Its own record lists a doubt.", "r²SCAN+rVV10": -0.98, "CCSD(T) on a cluster": -0.94, "HSE06-D3(BJ)": -1.01, "rev-vdW-DF2": -0.92, "RPBE": 0.02, "ωB97M-V": -0.93}, {"member": "β-Si₃N₄(0001) with 6.0 NH₂ and 6.0 NH per nm²", "r²SCAN+rVV10": -0.54, "CCSD(T) on a cluster": -0.57, "HSE06-D3(BJ)": -0.62, "rev-vdW-DF2": -0.5, "RPBE": 0.2, "ωB97M-V": -0.57}], "agreement": {"margin": 0.03, "all methods but CCSD(T) on a cluster and RPBE": {"on_each_member's_sign": {"agree": 3, "disagree": 0}, "on_each_pair's_order": {"agree": 3, "disagree": 0}}, "all methods": {"on_each_member's_sign": {"agree": 0, "disagree": 2, "too_close_to_tell": 1}, "on_each_pair's_order": {"agree": 2, "disagree": 1}}, "HSE06-D3(BJ) against r²SCAN+rVV10": {"on_each_member's_sign": {"agree": 3, "disagree": 0}, "on_each_pair's_order": {"agree": 3, "disagree": 0}, "mean_difference": -0.0433, "mean_absolute_difference_as_percent_of_the_mean_size": 5.0, "mean_absolute_difference_in_changes_between_members_as_percent_of_their_mean_size": 10.9}, "rev-vdW-DF2 against r²SCAN+rVV10": {"on_each_member's_sign": {"agree": 3, "disagree": 0}, "on_each_pair's_order": {"agree": 3, "disagree": 0}, "mean_difference": 0.06, "mean_absolute_difference_as_percent_of_the_mean_size": 6.9, "mean_absolute_difference_in_changes_between_members_as_percent_of_their_mean_size": 7.3}, "ωB97M-V against r²SCAN+rVV10": {"on_each_member's_sign": {"agree": 3, "disagree": 0}, "on_each_pair's_order": {"agree": 3, "disagree": 0}, "mean_difference": 0.01, "mean_absolute_difference_as_percent_of_the_mean_size": 3.4, "mean_absolute_difference_in_changes_between_members_as_percent_of_their_mean_size": 14.5}, "CCSD(T) on a cluster against r²SCAN+rVV10": {"on_each_member's_sign": {"agree": 3, "disagree": 0}, "on_each_pair's_order": {"agree": 3, "disagree": 0}, "mean_difference": 0.00667, "mean_absolute_difference_as_percent_of_the_mean_size": 3.1, "mean_absolute_difference_in_changes_between_members_as_percent_of_their_mean_size": 12.7}, "RPBE against r²SCAN+rVV10": {"on_each_member's_sign": {"agree": 0, "disagree": 2, "too_close_to_tell": 1}, "on_each_pair's_order": {"agree": 2, "disagree": 1}, "mean_difference": 0.99, "mean_absolute_difference_as_percent_of_the_mean_size": 113.8, "mean_absolute_difference_in_changes_between_members_as_percent_of_their_mean_size": 89.1}}}, {"quantity": "the reaction energy, in eV", "methods_and_checks": ["Plane-wave PAW DFT on slabs in the DFT code, with no zero-point terms. A learned potential proposed the structures, r²SCAN+rVV10 converged them, and any other method is a single point on those. This sort of step missed our check against measurements. Against 4 measured apparent activation energies, of silanes with silica's OH and of water with Al–CH₃, with zero-point terms added, r²SCAN+rVV10 was off by 0.27 eV on average (31% of their mean size), and too low in 2. On the same structures the error was 0.26 eV (30%) in HSE06-D3(BJ), 0.28 eV (33%) in rev-vdW-DF2, 0.48 eV (56%) in RPBE. Of 5 differences over 0.3 eV between those cases, r²SCAN+rVV10 had the right sign in 3, and was off by 0.45 eV (55%) on average. One reference was measured in supercritical CO₂, and one is our slope through two measured rates. No barrier of a metal precursor, or on a nitride, was checked. As a rough test of energies, one molecule's ligand exchanges in r²SCAN+rVV10 released this share of a whole cycle's measured heat, which includes the film's condensation: 72% for Al₂O₃. RPBE has no dispersion term, so can put a state that dispersion binds, as it does a large adsorbed molecule, far too high. The methods' agreement is therefore also counted without it. A value “on a cluster” is a hybrid's on the slab, corrected to the named method on a cluster that is cut from it, and so isn't independent of that hybrid's."], "members": [{"member": "amorphous SiO₂ with 4.1 OH per nm²", "note": "Its own record lists a doubt. It lies at whichever site of one amorphous patch its own search chose, so a difference from another member can be that of their sites.", "r²SCAN+rVV10": -2.19, "HSE06-D3(BJ)": -2.16, "rev-vdW-DF2": -2.1, "RPBE": -1.35, "ωB97M-V": -2.13}, {"member": "α-cristobalite SiO₂(101) with 4.9 single silanols per nm²", "note": "Its own record lists a doubt.", "r²SCAN+rVV10": -2.06, "HSE06-D3(BJ)": -2.03, "rev-vdW-DF2": -1.95, "RPBE": -1.28, "ωB97M-V": -2.0}, {"member": "β-Si₃N₄(0001) with 6.0 NH₂ and 6.0 NH per nm²", "r²SCAN+rVV10": -1.18, "HSE06-D3(BJ)": -1.25, "rev-vdW-DF2": -1.07, "RPBE": -0.24, "ωB97M-V": -1.23}], "agreement": {"margin": 0.03, "all methods but RPBE": {"on_each_member's_sign": {"agree": 3, "disagree": 0}, "on_each_pair's_order": {"agree": 3, "disagree": 0}}, "all methods": {"on_each_member's_sign": {"agree": 3, "disagree": 0}, "on_each_pair's_order": {"agree": 3, "disagree": 0}}, "HSE06-D3(BJ) against r²SCAN+rVV10": {"on_each_member's_sign": {"agree": 3, "disagree": 0}, "on_each_pair's_order": {"agree": 3, "disagree": 0}, "mean_difference": -0.00333, "mean_absolute_difference_as_percent_of_the_mean_size": 2.4, "mean_absolute_difference_in_changes_between_members_as_percent_of_their_mean_size": 9.9}, "rev-vdW-DF2 against r²SCAN+rVV10": {"on_each_member's_sign": {"agree": 3, "disagree": 0}, "on_each_pair's_order": {"agree": 3, "disagree": 0}, "mean_difference": 0.103, "mean_absolute_difference_as_percent_of_the_mean_size": 5.7, "mean_absolute_difference_in_changes_between_members_as_percent_of_their_mean_size": 2.0}, "ωB97M-V against r²SCAN+rVV10": {"on_each_member's_sign": {"agree": 3, "disagree": 0}, "on_each_pair's_order": {"agree": 3, "disagree": 0}, "mean_difference": 0.0233, "mean_absolute_difference_as_percent_of_the_mean_size": 3.1, "mean_absolute_difference_in_changes_between_members_as_percent_of_their_mean_size": 10.9}, "RPBE against r²SCAN+rVV10": {"on_each_member's_sign": {"agree": 3, "disagree": 0}, "on_each_pair's_order": {"agree": 3, "disagree": 0}, "mean_difference": 0.853, "mean_absolute_difference_as_percent_of_the_mean_size": 47.1, "mean_absolute_difference_in_changes_between_members_as_percent_of_their_mean_size": 15.8}}}]}